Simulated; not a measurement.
{"film": "RuSi", "face": "CsCl-type RuSi(110)", "precursor": "Ru(acac)3", "co_reactants": ["SiH2Cl2"], "abbreviations": {"Hacac": "acetylacetone (enol), C5H8O2", "acac": "acetylacetonate, C5H7O2"}, "about": "A calculated cycle of thermal atomic layer deposition (ALD), in growth on one face of the film itself, so it says nothing of nucleation on another material. Its values are calculated, and use a measurement only where they say so. The precursor and the process may never have been tried, and volatility wasn't calculated. * marks an adsorbed species, (g) a gas and (s) a solid. Formulas show which atoms are joined, and no multiple bonds.", "caveat": "In rev-vdW-DF2's tests of this slab with Cl, CO and an adatom, a finer k-mesh than the energies' moved an energy of adsorption by up to 0.03 eV (1.5%), a wider cell (where the site was the same) by 0.02 eV (1.1%), and more held layers by 0.04 eV (2.2%), where the percentages are of those energies' mean size. The film is taken to be this form of the crystal, though it may grow in another, or be amorphous.", "series": ["Thermal ALD on CsCl-type RuSi(110) with SiH2Cl2, in which the metal's precursor changes", "Thermal ALD on CsCl-type RuSi(110) from Ru(acac)3, in which the co-reactant changes", "Thermal ALD from Ru(acac)3 and SiH2Cl2, in which the film or its face changes"], "conditions": "Ru(acac)3 at 10 Pa for 2 s, then SiH2Cl2 at 100 Pa for 10 s, each followed by 5 s in vacuum.", "method": {"slab": "The slab was cut from the crystal at rev-vdW-DF2's lattice (a = 2.931 Å), and is 6.3 Å thick, with its lowest 50% of atoms held and Ru and Si outermost. In rev-vdW-DF2 it had the lowest surface energy of 8 endings of 5 low-index faces that aren't polar, each in its smallest cell, at chemical potentials midway between those of the film's equilibria with its two neighbouring solids.", "dft": "Plane-wave PAW DFT in our DFT code. Each adsorbed fragment and each step was calculated alone on a slab about 11 to 14 Å wide. Learned potentials proposed poses and paths, and rev-vdW-DF2 gave the structures and the adsorbates' harmonic vibrations. r²SCAN+rVV10, optB88-vdW and RPBE are single points on those. optB88-vdW is close kin to rev-vdW-DF2, so their agreement shows little. RPBE has no dispersion, and can leave a molecule unbound on those structures, which acts as a false barrier to its landing, so its kinetics means little for bulky precursors.", "network": "The steps were listed by rule: the loss of each ligand, the scissions of small fragments, chosen transfers of H and of ligands, and the ways to volatile products. A step outside that list may be faster. A metal complex or silane that any of our cycles doses is taken only in the pose in which it lands, even where a step makes it on the face. Some have a form that is lower by 0.2 to about 2 eV, so such a step can be far too slow. A larger ligand breaks down only by the one or two routes that a rough search with the learned potential PET-MAD found easiest, and takes H in one order. That choice matters: for one Ru precursor, adding other cycles' carbon fragments cut the growth 7 to 600 times, and the precursor's own deposition thousands of times.", "rates": "Harmonic transition-state theory, on the adsorbates' own modes less a saddle's lowest, with those under 50 cm⁻¹ raised to that, and ideal gases with their full entropy. There's no tunnelling, and equivalent paths count once. Diffusion and a molecule's landing in its adsorbed state are assumed to have no barrier. An atom joins or leaves a solid, with no barrier, as a bare adatom. On a flat face a lone one usually lies well above the solid, so the last ligand may leave more easily at a real step or island. A metal atom can also do so with one of the face's O, as at a kink, and in a further run with one halogen. Either can give etching, which may or may not be real. Where DFT's layers of a compound film's own elements, or of Al or Zn, gather into islands, atoms also pass straight between those and the solids, which can speed etching as well as growth, though a step's values are a lone adatom's. Other atoms first have to leave theirs.", "simulation": "Our own mean-field rate equations, with 15 sites a nm² and nothing fitted to measurements, ran from the clean face for up to 100 cycles. Residues can go on building up for thousands, so even a growth that isn't marked as still changing may later fall, or stop. By-products never return, one with a metal, Si or B but no C or H leaves no faster than its vapour pressure in that functional allows (where it isn't also a reactant, and the calculated solids and 100 Pa of O2 can make it up; RPBE's is often many powers of ten above the others', and can give false etching), and the face keeps its structure. In a cycle, residues stay on top and block the face, and a solid that their chemical potentials favour is only noted. The precursor was also run by itself, on the steps that all its cycles on this face share, and once more with its metal's carbides, nitrides, oxides and phosphides free to grow and one atomic layer of the film within reach. Any carbon of its own can also become graphite, with no barrier, in a third such run, and in no other. In those three its own O, and its N except on a nitride, are crowded as its other fragments are. No other solid has a surface of its own, so the model can miss the growth of an oxide that ends a real window. The cycles ended sooner only where they repeated exactly, or were very slow to integrate. Any others are marked as still changing if their deposit varied by over 5% plus 0.005 atoms a nm² in the last 30, unless they swing. A swing's mean can depend on the time steps. The metal and each calculated compound of the film's two elements can grow, with no barrier to nucleation or to mixing, though a bare metal atom reaches a compound only through its pure solid, and one atomic layer of the earlier film can react in each cycle, or in the whole of a reactant's run by itself. Many windows rest on that depth. Si or B that nothing takes up stays adsorbed, so its dose limits itself by assumption. Bare foreign adatoms that are under 1e-20 a site name no solid, unless the face also holds islands of them, or bare carbon chains. A gas whose solids weren't calculated is assumed to have another halide's vapour pressure: RuCl3 takes RuI3's. In rev-vdW-DF2 at 300 °C, 37 pairs of one metal's like chlorides, bromides and iodides, of which at least one was under 100 Pa, differed by a mean 0.8 powers of ten (6% of the free energy of vaporisation), and Mo's and Rh's fluorides by up to 4.", "crowding": "A fragment's binding weakens as in DFT's layers of it, or of one with the same two or more atoms other than H, and steeply beyond the densest, which a small cell can make too sharp for a large ligand. Any other, and NH3, is raised by the layer's spreading pressure times its van der Waals footprint, and if it's volatile by at most its binding. Any attraction in DFT's layers is left out, unless single atoms gather into islands. A gas with a calculated vapour pressure counts as volatile above 1e-4 Pa, a sharp switch that can itself start or stop the growth. Only this cycle's own layers lend their curves, so another cycle on this face may crowd the same fragment differently. A molecule that may lie on top of the layer takes almost no room, so one that evaporates slowly can pile up past a layer. A metal complex's saddle is raised as its reactants are, and any other by the mean of its two sides. There are no hydrogen bonds between unlike species, so NH3 and H2O are hindered too much. In 5678 of our rev-vdW-DF2 calculations of a fragment or a saddle in a layer of another, made after this rule was chosen, the mean rise was 0.52 eV, and 0.80 eV by this rule, whose mean error was 0.50 eV (77% of the rises' mean size). 40% of those layers were of O, CO, Cl or F, and 75% on pure metals. A full layer can jam, since a step's products need their whole size in it, which can give a false lack of growth. Growth can be very sensitive to those sizes: making one residue 7% smaller cut one cycle's a hundredfold, and giving fragments that differ only in H their own sizes, in place of one, moved some onsets by over 200 K, in several functionals alike. The model also assumes that H crowds only H, that bare metal atoms crowd only each other, that a co-reactant's own O, N, halogen, Si, B, Al or Zn species crowd only each other (but for O beside a halide or oxide precursor), and that all the rest crowd each other. In DFT's layers those groups do crowd each other. The assumption stands in for a real layer's defects and for reactions on top of it, so the groups' amounts can add up to more than a real face holds. One further run has a single group. Where a layer was calculated in two cells, and its lone fragment binds more strongly in the wider one than in the narrower, that gain is left out, as is any smaller repulsion."}, "checks_against_measurements": ["This model missed our pass mark against published processes (70% of each outcome right, and temperatures within 50 K, better than guessing their median and 75% in order). So did an earlier version, whose cases guided its changes. It ran at its own doses, on flat faces, and is fitted to no case, but wasn't built blind to any. Growth counted, self-limited or not, at any temperature that the paper tried, unless one foreign solid stayed favoured. The figures are rev-vdW-DF2's. Its new cases are too few for a pass. Of 6 processes that grew the metal, it grew it in 3, but all of those are just old cases with one more dose. In 6 that grew an oxide or a nitride, it grew no metal, but nothing else either. For 7 precursors, its temperatures of decomposition were a mean 219 K from the published ones (42% of the absolute temperature; +162 K with its sign), or 120 K (23%; +40 K) if their carbon can become graphite, against 85 K for guessing their median. Many of the published ones are only upper bounds, and one is disputed. On the old cases, which are no test of the changes, it grew the metal in 19 of the 24 that did (RPBE in 4, and rev-vdW-DF2 in 2 if every adsorbate crowds every other), and wrongly in 3 of the 11 that didn't. It was off by 78 K (16%; +58 K) in 18 lowest reported temperatures of growth, against 47 K for guessing, and by 267 K (50%; +255 K) in 8 of decomposition, or 126 K (24%; +37 K) with graphite, against 86 K. Temperatures outside 50 to 650 °C count as those ends, and without graphite 9 of the 15 precursors didn't decompose below 650 °C. Most of the processes that grew the metal burn the ligands of Ru, Rh or Ir, and none confirms the model's growth from a chloride, or of a silicide or an aluminide.", "Against the tabulated enthalpies of 26 whole reactions of 12 precursors (halides, carbonyls and RuO₄), for each molecule of precursor, the mean absolute error was 1.57 eV (47% of the mean size) in rev-vdW-DF2, 1.59 (47%) in r²SCAN+rVV10, 1.94 (57%) in optB88-vdW and 1.76 (52%) in RPBE. Every one was too far uphill in every method, so the methods' spread doesn't show this error. VASP repeated three of them in all but RPBE, and was a further 0.05 to 0.36 eV uphill (2% to 13% of the error). In rev-vdW-DF2, 93 differences between them of over 0.3 eV (5.1 on average) were 15% off, and 95% had the right sign. So rev-vdW-DF2 missed our pass mark (0.5 eV and 15%). For 3 that burn two precursors' ligands, the mean absolute error was 5.53 eV (8.9% of the mean size) in rev-vdW-DF2, 4.46 (7.1%) in r²SCAN+rVV10, 5.67 (9.1%) in optB88-vdW and 4.88 (7.8%) in RPBE. So rev-vdW-DF2 missed our pass mark (the same).", "Against 15 barriers of small molecules on Ru, Rh, Ir and NiAl, derived from measurements (three are those of functionals that match molecular beams, one of them RPBE), the mean absolute error was 0.41 eV (46% of the mean size) in rev-vdW-DF2, 0.50 (55%) in r²SCAN+rVV10, 0.35 (39%) in optB88-vdW and 0.16 (18%) in RPBE. On average rev-vdW-DF2 put the 7 from the gas 0.56 eV (77%) too low, the 5 splittings on the surface 0.29 eV (31%) too low and the 3 recombinations 0.28 eV (22%) too high. In rev-vdW-DF2, 29 differences between them of over 0.2 eV (0.87 on average) were 58% off, and 86% had the right sign. So rev-vdW-DF2 missed our pass mark (0.2 eV and 25%, with differences under 50% off and 85% right in sign). RPBE met it. Trends between faces are barely tested. No measured case had a halogen, a precursor or a large ligand, or was on Mo or a silicide.", "Against 9 binding energies of H, O and small molecules on Ru, Rh and Ir, derived from measurements, the mean absolute error was 0.33 eV (29% of the mean size) in rev-vdW-DF2, 0.49 (43%) in r²SCAN+rVV10, 0.33 (29%) in optB88-vdW and 0.29 (25%) in RPBE. In rev-vdW-DF2, all of them were too strong. RPBE's error is mostly that of NH₃ and two alkanes, which it binds too weakly or not at all. In rev-vdW-DF2, 7 differences between them of over 0.2 eV (0.61 on average) were 25% off, and 100% had the right sign. So rev-vdW-DF2 missed our pass mark (0.2 eV and 25%, with differences under 50% off and 85% right in sign). Trends between faces are barely tested. No measured case had a halogen, a precursor or a large ligand, or was on Mo or a compound."], "this_network": {"fragments": 88, "steps": {"with a saddle": 122, "with no saddle on their lowest proposed path": 2, "with an estimated top": 4, "dropped, since a fragment of theirs falls apart by itself": 1}, "layers": 17}, "how_steps_are_given": "Each functional's list is the reaction energy and the barrier (electronic, in eV), and log10 of the rate constant per second at 200, 300 and 400 °C. All are for the bare face, and count from reactants that lie apart, so crowding changes them. A rate is the constant times each reactant's coverage, and a landing's is for one site at its dose's pressure. The bonds and the prefactor are rev-vdW-DF2's, and the prefactor goes with the electronic barrier at 300 °C. The lists of fastest steps rank only scissions, chosen transfers and desorption, and not additions or most other reverse steps, which may be faster.", "cycle": {"simulation": "rev-vdW-DF2's at 475 °C", "outcome": "self-limited growth, off the film's composition, with solid SiO2 favoured", "its last cycle's balance for each Ru atom, to two figures, without traces but with side reactions, which an endless supply of gas can make huge": "Ru(acac)3(g) + 830000 SiH2Cl2(g) → 0.5 Ru2Si3(s) + 0.1 SiHCl3(g) + 830000 SiCl2(g) + 0.053 C2H4(g) + 4.4 C2H2(g) + 5.9 CO(g) + 830000 H2(g) + 2.9 HCl(g) + 0.053 H2O(g)", "route": "One closed route along that cycle's net flows, for one unit of Ru2Si3. Others run beside it, so its net reaction needn't be the balance.", "net": {"reaction": "2 Ru(acac)3(g) + 12 SiH2Cl2(g) → Ru2Si3(s) + 9 SiCl2(g) + 9 C2H2(g) + 12 CO(g) + 21 H2(g) + 6 HCl(g)", "electronic energy, and free energy at 200, 300 and 400 °C with each gas at 1 bar, in eV": {"rev-vdW-DF2": [53.12, 18.58, 12.45, 6.3], "r²SCAN+rVV10": [60.25, 25.72, 19.59, 13.43], "optB88-vdW": [52.98, 18.44, 12.32, 6.16], "RPBE": [46.87, 12.33, 6.2, 0.05]}, "agreement": "The functionals agree on the sign at 300 °C, where they differ by up to 13.39 eV, or 106% of its mean size.", "by_other_methods": {"about": "Enthalpy at 298 K, partly from measurement. The gases and the solid's free atoms are in each method, in Gaussians, with rev-vdW-DF2's vibrations. The atoms condense by their elements' measured enthalpies of sublimation (CRC Handbook, 2000), and a compound forms from its elements in rev-vdW-DF2. It has no spin–orbit coupling, whose lowering of a heavy atom would put deposition further downhill. No rate or simulation uses it. Against the tabulated enthalpies of 12 reductions of gaseous halides and oxides by H₂, the mean absolute error was 0.46 eV (20% of the mean size) in ωB97M-V, 0.55 (23%) in ωB97M(2) and 0.35 (15%) in CCSD(T). So ωB97M-V missed our pass mark (0.5 eV and 15%). On the 26 reactions by which the slabs' methods were checked, the mean absolute error was 0.72 eV (21% of the mean size) in ωB97M-V, 0.85 (25%) in ωB97M(2) and 0.32 (9.4%) in CCSD(T). On the 3 that burn ligands, the mean absolute error was 1.68 eV (2.7% of the mean size) in ωB97M-V, 1.68 (2.7%) in ωB97M(2) and 0.32 (2.1%) in CCSD(T) (on the 1 that gave a value). No scored case had Rh or Ir.", "enthalpy_at_25_°C_eV": {"ωB97M-V": 45.26, "ωB97M(2)": 45.73}}}, "doses": [{"dose": "Ru(acac)3", "sum": "2 Ru(acac)3(g) + 3 Si* → Ru2Si3(s) + 12 CO(g) + 21 H2(g) + 9 C2*", "steps": [{"step": "Ru(acac)3(g) → Ru(acac)3*", "times": "2", "rev-vdW-DF2": [0.0, 3.6, 3.6, 2.8], "r²SCAN+rVV10": [-1.4, 0.0, 3.6, 3.6, 3.5], "optB88-vdW": [-1.32, 0.0, 3.6, 3.6, 3.3], "RPBE": [2.08, 2.08, -28.8, -24.9, -22.1]}, {"step": "Ru(acac)3* → Ru(acac)2* + acac*", "times": "2", "note": "Its top is the highest of several saddles.", "rev-vdW-DF2": [-1.48, 0.45, 8.8, 9.7, 10.3], "r²SCAN+rVV10": [-1.52, 0.36, 9.8, 10.5, 11.0], "optB88-vdW": [-1.39, 0.41, 9.3, 10.1, 10.6], "RPBE": [-1.03, 0.47, 8.7, 9.6, 10.2], "log10_prefactor": 13.7}, {"step": "Ru(acac)2* → Ru(acac)* + acac*", "times": "2", "note": "Its top is the highest of several saddles.", "rev-vdW-DF2": [0.38, 0.99, 2.4, 4.2, 5.4], "r²SCAN+rVV10": [0.51, 0.95, 2.9, 4.6, 5.8], "optB88-vdW": [0.32, 0.9, 3.4, 5.0, 6.2], "RPBE": [-0.53, 0.86, 3.8, 5.3, 6.4], "log10_prefactor": 12.9}, {"step": "Ru(acac)* → Ru(CH3C(O)CC(CH3)O)* + H*", "times": "2", "rev-vdW-DF2": [0.1, 0.99, 3.3, 4.8, 5.9], "r²SCAN+rVV10": [0.12, 1.11, 2.1, 3.8, 5.1], "optB88-vdW": [0.28, 1.03, 2.8, 4.4, 5.6], "RPBE": [0.83, 1.64, -3.6, -0.9, 1.1], "log10_prefactor": 13.5}, {"step": "Ru(CH3C(O)CC(CH3)O)* → Ru* + CH3C(O)CC(CH3)O*", "times": "2", "rev-vdW-DF2": [0.54, 5.3, 6.6, 7.5], "r²SCAN+rVV10": [0.51, 0.7, 4.9, 6.2, 7.1], "optB88-vdW": [0.28, 0.36, 8.4, 9.1, 9.6], "RPBE": [0.32, 0.63, 5.6, 6.8, 7.6], "log10_prefactor": 12.3}, {"step": "acac* → CH3C(O)CC(CH3)O* + H*", "times": "4", "rev-vdW-DF2": [-0.08, 0.59, 8.6, 9.5, 10.1], "r²SCAN+rVV10": [0.0, 0.64, 8.0, 9.0, 9.7], "optB88-vdW": [-0.17, 0.62, 8.2, 9.2, 9.9], "RPBE": [-0.27, 0.44, 10.2, 10.8, 11.3], "log10_prefactor": 14.7}, {"step": "CH3C(O)CC(CH3)O* → CH3CCC(CH3)O* + O*", "times": "6", "rev-vdW-DF2": [-0.03, 1.03, 2.1, 3.8, 5.1], "r²SCAN+rVV10": [-0.16, 0.92, 3.2, 4.8, 5.9], "optB88-vdW": [0.05, 1.18, 0.5, 2.5, 4.0], "RPBE": [0.46, 1.62, -4.2, -1.3, 0.7], "log10_prefactor": 12.9}, {"step": "CH3CCC(CH3)O* → CH3C(O)CCCH2* + H*", "times": "6", "rev-vdW-DF2": [0.38, 0.73, 6.2, 7.3, 8.1], "r²SCAN+rVV10": [0.28, 0.63, 7.2, 8.2, 8.9], "optB88-vdW": [0.54, 0.92, 4.2, 5.7, 6.8], "RPBE": [0.58, 0.93, 4.1, 5.6, 6.7], "log10_prefactor": 13.8}, {"step": "CH3C(O)CCCH2* → CH3CCCCH2* + O*", "times": "6", "rev-vdW-DF2": [0.41, 1.15, 1.4, 3.5, 4.9], "r²SCAN+rVV10": [0.35, 1.17, 1.2, 3.3, 4.8], "optB88-vdW": [0.39, 1.1, 2.0, 4.0, 5.4], "RPBE": [0.72, 0.8, 3.0, 4.5], "log10_prefactor": 13.6}, {"step": "CH3CCCCH2* → CH2CCCCH2* + H*", "times": "6", "rev-vdW-DF2": [0.32, 0.78, 5.7, 6.9, 7.8], "r²SCAN+rVV10": [0.28, 0.78, 5.7, 6.9, 7.8], "optB88-vdW": [0.38, 0.89, 4.5, 6.0, 7.0], "RPBE": [0.49, 0.94, 4.0, 5.5, 6.6], "log10_prefactor": 13.8}, {"step": "CH2CCCCH2* → CH2CC* + CH2C*", "times": "6", "rev-vdW-DF2": [-0.22, 0.8, 5.4, 6.8, 7.9], "r²SCAN+rVV10": [-0.19, 0.91, 4.2, 5.9, 7.0], "optB88-vdW": [-0.29, 0.74, 6.0, 7.4, 8.3], "RPBE": [-0.34, 0.67, 6.8, 8.0, 8.9], "log10_prefactor": 13.9}, {"step": "CH2CC* → CH2C* + C*", "times": "6", "rev-vdW-DF2": [0.08, 1.48, -3.0, -0.3, 1.6], "r²SCAN+rVV10": [-0.04, 1.4, -2.2, 0.3, 2.1], "optB88-vdW": [0.13, 1.59, -4.2, -1.3, 0.7], "RPBE": [0.53, 1.86, -7.1, -3.7, -1.3], "log10_prefactor": 12.6}, {"step": "CH2C* → CHC* + H*", "times": "12", "rev-vdW-DF2": [0.85, 1.44, -0.5, 2.0, 3.7], "r²SCAN+rVV10": [0.84, 1.44, -0.5, 2.0, 3.7], "optB88-vdW": [0.92, 1.54, -1.6, 1.1, 2.9], "RPBE": [0.91, 1.51, -1.3, 1.3, 3.2], "log10_prefactor": 14.6}, {"step": "CHC* → C2* + H*", "times": "12", "rev-vdW-DF2": [0.86, 1.57, -2.7, 0.1, 2.0], "r²SCAN+rVV10": [0.96, 1.71, -4.2, -1.2, 0.9], "optB88-vdW": [0.74, 1.4, -0.9, 1.5, 3.2], "RPBE": [0.86, 1.6, -3.0, -0.2, 1.7], "log10_prefactor": 13.8}, {"step": "C2* → 2 C*", "times": "3", "note": "Its top isn't a converged saddle, but is held where a learned potential's was.", "rev-vdW-DF2": [0.04, -0.1, 2.1, 3.7], "r²SCAN+rVV10": [-0.17, 1.29, -0.5, 1.9, 3.5], "optB88-vdW": [0.14, 1.34, -1.0, 1.4, 3.1], "RPBE": [0.55, 1.57, -3.5, -0.6, 1.4], "log10_prefactor": 13.2}, {"step": "C* + O* → CO*", "times": "12", "rev-vdW-DF2": [-0.97, 1.85, -6.1, -2.7, -0.3], "r²SCAN+rVV10": [-0.8, 2.07, -8.4, -4.6, -1.9], "optB88-vdW": [-0.95, 1.83, -5.9, -2.5, -0.1], "RPBE": [-1.68, 1.66, -4.0, -1.0, 1.2], "log10_prefactor": 13.6}, {"step": "CO* → CO(g)", "times": "12", "rev-vdW-DF2": [1.77, 1.77, -2.3, 0.8, 3.0], "r²SCAN+rVV10": [1.87, 1.87, -3.4, -0.1, 2.2], "optB88-vdW": [1.72, 1.72, -1.7, 1.3, 3.4], "RPBE": [1.4, 1.4, 1.7, 4.1, 5.7], "log10_prefactor": 16.4}, {"step": "2 H* → H2*", "times": "21", "rev-vdW-DF2": [0.1, 0.2, 10.9, 11.2, 11.5], "r²SCAN+rVV10": [0.07, 0.17, 11.2, 11.5, 11.7], "optB88-vdW": [0.12, 0.24, 10.4, 10.8, 11.2], "RPBE": [0.05, 0.16, 11.3, 11.6, 11.8], "log10_prefactor": 12.9}, {"step": "H2* → H2(g)", "times": "21", "rev-vdW-DF2": [0.35, 0.35, 11.5, 12.1, 12.4], "r²SCAN+rVV10": [0.48, 0.48, 10.1, 10.9, 11.4], "optB88-vdW": [0.26, 0.26, 12.5, 12.8, 13.1], "RPBE": [0.13, 0.13, 13.0, 13.1, 13.1], "log10_prefactor": 15.1}, {"step": "Ru* → Ru(s)", "times": "2", "reaction_energy_eV": {"rev-vdW-DF2": -1.86, "r²SCAN+rVV10": -1.65, "optB88-vdW": -1.77, "RPBE": -1.63}}, {"step": "2/3 Ru(s) + Si* → 1/3 Ru2Si3(s)", "times": "3", "reaction_energy_eV": {"rev-vdW-DF2": -1.12, "r²SCAN+rVV10": -1.31, "optB88-vdW": -1.09, "RPBE": -1.26}}]}, {"dose": "SiH2Cl2", "sum": "12 SiH2Cl2(g) + 9 C2* → 9 SiCl2(g) + 9 C2H2(g) + 6 HCl(g) + 3 Si*", "steps": [{"step": "SiH2Cl2(g) → SiH2Cl2*", "times": "12", "rev-vdW-DF2": [-1.69, 0.0, 4.9, 4.9, 4.8], "r²SCAN+rVV10": [-1.89, 0.0, 4.9, 4.9, 4.8], "optB88-vdW": [-1.51, 0.0, 4.9, 4.9, 4.8], "RPBE": [-0.79, 0.0, 4.9, 4.9, 4.8]}, {"step": "SiH2Cl2* → SiHCl2* + H*, with no saddle by assumption", "times": "12", "note": "Many starts of SiH2Cl2* fell apart as they relaxed on the learned potential PET-MAD, so the simulation lets it split and rejoin with no saddle, beside any path that has one. DFT didn't test that.", "reaction_energy_eV": {"rev-vdW-DF2": -0.05, "r²SCAN+rVV10": 0.0, "optB88-vdW": -0.08, "RPBE": -0.04}}, {"step": "SiHCl2* → SiHCl* + Cl*", "times": "3", "rev-vdW-DF2": [0.56, 0.73, 5.2, 6.5, 7.5], "r²SCAN+rVV10": [0.67, 0.78, 4.6, 6.1, 7.1], "optB88-vdW": [0.54, 0.79, 4.6, 6.1, 7.1], "RPBE": [0.67, 0.86, 3.9, 5.4, 6.5], "log10_prefactor": 13.0}, {"step": "SiHCl2* → SiCl2* + H*", "times": "9", "rev-vdW-DF2": [0.14, 0.44, 9.5, 10.2, 10.8], "r²SCAN+rVV10": [0.21, 0.55, 8.3, 9.2, 9.9], "optB88-vdW": [0.14, 0.46, 9.2, 10.0, 10.6], "RPBE": [0.17, 0.5, 8.9, 9.8, 10.4], "log10_prefactor": 14.1}, {"step": "SiCl2* → SiCl2(g)", "times": "9", "rev-vdW-DF2": [2.54, 2.54, -9.3, -4.8, -1.6], "r²SCAN+rVV10": [2.88, 2.88, -12.9, -7.7, -4.1], "optB88-vdW": [2.48, 2.48, -8.6, -4.2, -1.1], "RPBE": [1.82, 1.82, -1.5, 1.6, 3.8], "log10_prefactor": 17.6}, {"step": "SiHCl* → SiCl* + H*", "times": "3", "rev-vdW-DF2": [0.0, 10.5, 11.0, 11.3], "r²SCAN+rVV10": [-0.04, 10.4, 10.9, 11.3], "optB88-vdW": [0.09, 0.44, 9.3, 10.0, 10.5], "RPBE": [0.02, 0.37, 10.0, 10.6, 11.0], "log10_prefactor": 13.9}, {"step": "SiCl* → Cl* + Si*", "times": "3", "rev-vdW-DF2": [0.71, 0.82, 3.9, 5.4, 6.5], "r²SCAN+rVV10": [0.86, 0.99, 2.1, 4.0, 5.2], "optB88-vdW": [0.72, 0.79, 4.2, 5.7, 6.7], "RPBE": [1.0, 1.05, 1.4, 3.4, 4.7], "log10_prefactor": 12.6}, {"step": "C2* + H* → CHC*", "times": "9", "rev-vdW-DF2": [-0.86, 0.71, 5.2, 6.5, 7.4], "r²SCAN+rVV10": [-0.96, 0.75, 4.8, 6.1, 7.1], "optB88-vdW": [-0.74, 0.66, 5.7, 6.9, 7.7], "RPBE": [-0.86, 0.74, 4.8, 6.2, 7.1], "log10_prefactor": 12.7}, {"step": "CHC* + H* → C2H2*", "times": "9", "rev-vdW-DF2": [-0.38, 0.8, 4.3, 5.7, 6.8], "r²SCAN+rVV10": [-0.42, 0.88, 3.4, 5.0, 6.2], "optB88-vdW": [-0.45, 0.82, 4.1, 5.6, 6.6], "RPBE": [-0.46, 0.81, 4.2, 5.7, 6.7], "log10_prefactor": 12.8}, {"step": "C2H2* → C2H2(g)", "times": "9", "rev-vdW-DF2": [1.87, 1.87, -1.9, 1.5, 3.8], "r²SCAN+rVV10": [2.08, 2.08, -4.2, -0.4, 2.2], "optB88-vdW": [1.77, 1.77, -0.8, 2.3, 4.5], "RPBE": [1.11, 1.11, 6.2, 8.1, 9.5], "log10_prefactor": 17.9}, {"step": "Cl* + H* → HCl*", "times": "6", "rev-vdW-DF2": [0.74, 0.8, 4.9, 6.3, 7.3], "r²SCAN+rVV10": [0.75, 0.88, 4.0, 5.6, 6.6], "optB88-vdW": [0.72, 0.8, 4.8, 6.2, 7.2], "RPBE": [0.59, 0.74, 5.5, 6.8, 7.7], "log10_prefactor": 13.3}, {"step": "HCl* → HCl(g)", "times": "6", "rev-vdW-DF2": [0.25, 0.25, 11.9, 12.2, 12.4], "r²SCAN+rVV10": [11.1, 11.6, 11.9], "optB88-vdW": [0.25, 0.25, 11.9, 12.2, 12.4], "RPBE": [-0.18, 0.0, 13.0, 13.1, 13.1], "log10_prefactor": 14.5}]}]}, "competing_reactions": {"fastest_steps_of_each_reactant_and_ligand": {"Ru(acac)3*": [{"step": "Ru(acac)3* → Ru(acac)3(g)", "rev-vdW-DF2": [10.1, 12.3, 13.1], "r²SCAN+rVV10": [1.4, 1.4, 8.4, 11.0, 12.7], "optB88-vdW": [1.32, 1.32, 9.3, 11.7, 13.1], "RPBE": [-2.08, 0.0, 13.0, 13.1, 13.1], "log10_prefactor": 23.3}, {"step": "Ru(acac)3* → Ru(acac)2* + acac*", "values": "as above"}, {"step": "Ru(acac)3* → Ru(CH3C(O)CC(CH3)O)(acac)2* + H*", "rev-vdW-DF2": [-1.22, 0.84, 6.3, 7.6, 8.6], "r²SCAN+rVV10": [-1.28, 0.92, 5.4, 6.9, 8.0], "optB88-vdW": [-1.29, 0.88, 5.8, 7.2, 8.3], "RPBE": [-0.96, 0.88, 5.8, 7.3, 8.3], "log10_prefactor": 15.0}], "SiH2Cl2*": [{"step": "SiH2Cl2* → SiHCl2* + H*, with no saddle by assumption", "values": "as above"}, {"step": "SiH2Cl2* → SiHCl2* + H*", "rev-vdW-DF2": [-0.05, 0.29, 10.8, 11.3, 11.6], "r²SCAN+rVV10": [0.0, 0.39, 9.8, 10.4, 10.9], "optB88-vdW": [-0.08, 0.28, 10.8, 11.3, 11.7], "RPBE": [-0.04, 10.4, 10.9, 11.3], "log10_prefactor": 13.8}, {"step": "SiH2Cl2* → SiH2Cl* + Cl*", "rev-vdW-DF2": [0.29, 0.94, 2.9, 4.7, 5.9], "r²SCAN+rVV10": [0.38, 1.03, 1.9, 3.8, 5.2], "optB88-vdW": [0.24, 0.88, 3.5, 5.2, 6.3], "RPBE": [0.38, 1.0, 2.2, 4.1, 5.4], "log10_prefactor": 12.9}, {"step": "SiH2Cl2* → SiH2Cl2(g)", "rev-vdW-DF2": [1.69, 1.69, -1.0, 2.0, 4.2], "r²SCAN+rVV10": [1.89, 1.89, -3.2, 0.2, 2.6], "optB88-vdW": [1.51, 1.51, 0.8, 3.6, 5.5], "RPBE": [0.79, 0.79, 8.6, 10.0, 10.9], "log10_prefactor": 16.9}], "acac*": [{"step": "acac* → CH3C(O)CC(CH3)O* + H*", "values": "as above"}]}, "the_precursor_alone": {"about": "One dose and purge of the precursor on the clean face at 400 °C, in rev-vdW-DF2's simulation.", "gases_given_off_less_taken_up_per_nm2": {"H2(g)": 2.7, "Ru(acac)3(g)": -0.27, "CO(g)": 0.031, "CH3CHO(g)": 0.027, "C2H2(g)": 0.025}, "left_on_each_nm2": {"C2*": 1.7, "O*": 1.5, "C*": 0.45}, "one_of_its_routes": "3 RuSi(s) + Ru(acac)3(g) → Ru4Si3(s) + 21/2 H2(g) + 15/2 C2* + 6 O*", "steps": [{"step": "Ru(acac)3(g) → Ru(acac)3*", "values": "as above"}, {"step": "Ru(acac)3* → Ru(acac)2* + acac*", "values": "as above"}, {"step": "Ru(acac)2* → Ru(acac)* + acac*", "values": "as above"}, {"step": "Ru(acac)* → Ru(CH3C(O)CC(CH3)O)* + H*", "values": "as above"}, {"step": "Ru(CH3C(O)CC(CH3)O)* → Ru* + CH3C(O)CC(CH3)O*", "values": "as above"}, {"step": "acac* → CH3C(O)CC(CH3)O* + H*", "times": "2", "values": "as above"}, {"step": "CH3C(O)CC(CH3)O* → CH3CCC(CH3)O* + O*", "times": "3", "values": "as above"}, {"step": "CH3CCC(CH3)O* → CH3C(O)CCCH2* + H*", "times": "3", "values": "as above"}, {"step": "CH3C(O)CCCH2* → CH3CCCCH2* + O*", "times": "3", "values": "as above"}, {"step": "CH3CCCCH2* → CH2CCCCH2* + H*", "times": "3", "values": "as above"}, {"step": "CH2CCCCH2* → CH2CC* + CH2C*", "times": "3", "values": "as above"}, {"step": "CH2CC* → CH2C* + C*", "times": "3", "values": "as above"}, {"step": "CH2C* → CHC* + H*", "times": "6", "values": "as above"}, {"step": "CHC* → C2* + H*", "times": "6", "values": "as above"}, {"step": "2 C* → C2*", "times": "3/2", "note": "Its top isn't a converged saddle, but is held where a learned potential's was.", "rev-vdW-DF2": [-0.04, 0.5, 2.7, 4.3], "r²SCAN+rVV10": [0.17, 1.46, -2.1, 0.6, 2.5], "optB88-vdW": [-0.14, 1.2, 0.7, 2.9, 4.4], "RPBE": [-0.55, 1.02, 2.6, 4.4, 5.7], "log10_prefactor": 13.4}, {"step": "2 H* → H2*", "times": "21/2", "values": "as above"}, {"step": "H2* → H2(g)", "times": "21/2", "values": "as above"}, {"step": "Ru* → Ru(s)", "values": "as above"}, {"step": "4 RuSi(s) → Ru4Si3(s) + Si*", "times": "3/4", "reaction_energy_eV": {"rev-vdW-DF2": 1.35, "r²SCAN+rVV10": 1.62, "optB88-vdW": 1.16, "RPBE": 1.5}}, {"step": "4/3 Ru(s) + Si* → 1/3 Ru4Si3(s)", "times": "3/4", "reaction_energy_eV": {"rev-vdW-DF2": -1.29, "r²SCAN+rVV10": -1.57, "RPBE": -1.47}}]}, "by_thermodynamics": {"about": "Each reactant's most favourable overall reaction by itself or with the film, whatever its rate, among the calculated solids and this network's gases, by rev-vdW-DF2's free energy at 300 °C.", "Ru(acac)3": {"reaction": "3 RuSi(s) + Ru(acac)3(g) → 3 SiO2(s) + 4 Ru(s) + 39/4 C(s) + 21/4 CH4(g)", "electronic energy, and free energy at 200, 300 and 400 °C with each gas at 1 bar, in eV": {"rev-vdW-DF2": [-15.45, -17.51, -17.87, -18.21], "r²SCAN+rVV10": [-16.21, -18.27, -18.63, -18.97], "optB88-vdW": [-16.52, -18.58, -18.94, -19.27], "RPBE": [-13.16, -15.22, -15.58, -15.92]}, "agreement": "The functionals agree on the sign at 300 °C, where they differ by up to 3.36 eV, or 19% of its mean size."}, "SiH2Cl2": {"reaction": "RuSi(s) + SiH2Cl2(g) → 1/2 Ru2Si3(s) + 1/2 SiCl4(g) + H2(g)", "electronic energy, and free energy at 200, 300 and 400 °C with each gas at 1 bar, in eV": {"rev-vdW-DF2": [-0.4, -0.57, -0.59, -0.62], "r²SCAN+rVV10": [-0.5, -0.53, -0.56], "optB88-vdW": [-0.39, -0.56, -0.59, -0.62], "RPBE": [-0.23, -0.4, -0.43, -0.46]}}}, "decomposition_in_the_gas": {"method": "Single points in Gaussian bases in our DFT code, on PBE0-D3(BJ) structures, for the single steps that a search with the learned potential OrbMol-v2 found likeliest. Saddles have transition-state theory's rates, and bonds that break without one a ceiling, from rejoining at every collision. The rates are for 10 Pa of the vapour in 100 Pa of N2, and are forward ones alone, so less is lost where the products rejoin. Surfaces, chains and routes of several steps aren't counted, and can be far faster. Against 5 measured rates of silanes' and aluminium alkyls' eliminations at high pressure, the rates were off by a mean factor of 18.1 in ωB97M-V, 19.8 in PBE0-D3(BJ) and 86.0 in r²SCAN-D4. As free-energy barriers, in ωB97M-V, 8 differences between them of over 0.2 eV (0.68 on average) were 29% off, and 100% had the right sign. So ωB97M-V missed our pass mark (tenfold, with differences under 50% off and 85% right in sign). No transition metal's rate was checked, nor the slowing at low pressure. These rates aren't in the simulation.", "Ru(acac)3": {"fastest_at_400_°C": "Ru(acac)3 → Ru(CH3C(O)CHCO)(acac)2 + CH3", "log10 of a ceiling on the calculated channels' forward rate per second at 200, 300 and 400 °C": {"ωB97M-V": [-11.2, -6.0, -2.2], "PBE0-D3(BJ)": [-10.8, -5.5, -1.7], "r²SCAN-D4": [-7.6, -3.1, 0.1], "ωB97M(2)": [-9.3, -4.5, -1.1]}}, "SiH2Cl2": {"fastest_at_400_°C": "SiH2Cl2 → SiHCl + HCl", "log10 of the calculated channels' forward rate per second at 200, 300 and 400 °C": {"ωB97M-V": [-18.9, -13.3, -9.4], "PBE0-D3(BJ)": [-17.4, -12.1, -8.4], "r²SCAN-D4": [-18.2, -12.7, -8.9], "ωB97M(2)": [-19.7, -14.0, -10.0], "CCSD(T)": [-19.3, -13.6, -9.7]}}}}, "simulated_growth": {"about": "Simulated every 25 °C. Growth is the metal's atoms a nm² in the last cycle, and counts from 0.15. It's unlimited, as in chemical vapour deposition, if it's over 30 or if a dose of the precursor by itself still deposits over a quarter as much after 200 to 1,900 s of it, on the shared steps, which lack any traps or routes that this cycle's add. That deposit may then still be changing, by tenfold or more. What one reactant deposits otherwise is named at about that share, and etching is a net loss of the metal. Such rates assume an endless supply of gas. Self-limited growth needn't be saturated, since the cycle may clear the residues that stop a reactant by itself. A window is where growth is self-limited, the metal's share of the deposit is within 9 at.% of the film's, the precursor doesn't go on depositing with its residues, and no foreign solid is named. One is named only if it's favoured at the end of every dose (in unlimited growth, of the precursor's), among the elements and the incomplete set of compounds, nearly all binary, that were calculated. The face also has to hold over one atom a nm² of each of its foreign elements, even if only in whole ligands, so a solid may be favoured within a window too. Of several, the one that gains most for each of its atoms is named, though another may be more stable. All four functionals put every checked deposition from a halide, a carbonyl or RuO4 too far uphill, by about half of its enthalpy's mean size, so a lack of growth, or etching, may be false even where they agree.", "doubt": "The precursor's carbon has no sink in the model's main runs, so any that stays shuts the face, and limits the growth by assumption. A lack of deposition by the precursor alone, or a window's upper end, is therefore no sign that it's stable. In the other limit, if its carbon can also become graphite with no barrier, which may be too easy, the precursor alone still stops up to 650 °C in rev-vdW-DF2. Other residues, or fragments that don't reach bare C, can still shut the face, so that is no sign of stability either. Near or below the simulated amounts of O*, DFT's layers rebuild the face or react, so their saturation is unsure, and a real face may go on reacting.", "rev-vdW-DF2": {"outcomes": {"50 to 450 °C": "no growth of RuSi, with solid SiO2 favoured", "475 °C": "self-limited growth, off the film's composition, with solid SiO2 favoured", "500 to 650 °C": "self-limited growth, off the film's composition"}, "°C": [100, 150, 200, 250, 300, 350, 400], "Ru in a cycle": [0, 0, 0, 0, 0.0078, 0.015, 0.024], "Si in a cycle": [0, 0, 0, 0, 0.012, 0.023, 0.036], "Ru from the precursor alone, with no sink for its carbon": [0, 0, 0, 0, 0, 0, 0], "Ru from the precursor alone, if its residues can form solids, and its carbon graphite, with no barrier": [0, 0, 0, 0, 0, 0, 0], "still_changing_in_the_last_cycle": "50 °C", "C left in broken ligands by its first dose": [11, 12, 9.3, 9.0, 7.7, 5.4, 3.9], "at_400_°C_where_the_cycles_give_no_growth": {"left_on_each_nm2": {"Si*": 14, "O*": 9.1}, "most_limiting_step": "2 OH* → H2O* + O*, in the dose and purge of SiH2Cl2. Its barrier on the bare face is 0.44 eV. Made ten times faster both ways, it raises the growth a few cycles later from 0.024 to 0.071, the most of 42 tried that pile up no residue. Over the last 20 of 200 more cycles the mean growth is 0.1 with that haste, and 0.023 without."}}, "r²SCAN+rVV10": {"outcomes": {"50 to 500 °C": "no growth of RuSi, with solid SiO2 favoured", "525 °C": "self-limited growth, off the film's composition, with solid SiO2 favoured", "550 to 650 °C": "self-limited growth, off the film's composition"}, "°C": [100, 150, 200, 250, 300, 350, 400], "Ru in a cycle": [0, 0, 0, 0, 0, 0, 0.0062], "Si in a cycle": [0.0056, 0, 0.0058, 0, 0, 0, 0.0094], "Ru from the precursor alone, with no sink for its carbon": [0, 0, 0, 0, 0, 0, 0], "Ru from the precursor alone, if its residues can form solids, and its carbon graphite, with no barrier": [0, 0, 0, 0, 0.011, 0, 0], "C left in broken ligands by its first dose": [13, 13, 8.6, 8.8, 8.7, 7.1, 5.5], "at_400_°C_where_the_cycles_give_no_growth": {"left_on_each_nm2": {"Si*": 14, "O*": 12}, "most_limiting_step": "2 OH* → H2O* + O*, in the dose and purge of SiH2Cl2. Its barrier on the bare face is 0.35 eV. Made ten times faster both ways, it raises the growth a few cycles later from 0.006 to 0.0096, the most of 5 tried that pile up no residue. Over the last 20 of 200 more cycles the mean growth is 0.024 with that haste, and 0.0044 without."}}, "optB88-vdW": {"outcomes": {"50 to 475 °C": "no growth of RuSi, with solid SiO2 favoured", "500 °C": "self-limited growth, off the film's composition, with solid SiO2 favoured", "525 to 650 °C": "self-limited growth, off the film's composition"}, "°C": [100, 150, 200, 250, 300, 350, 400], "Ru in a cycle": [0, 0, 0, 0, 0, 0, 0], "Si in a cycle": [0, 0.0056, 0, 0, 0, 0, 0], "Ru from the precursor alone, with no sink for its carbon": [0, 0, 0, 0, 0, 0, 0], "Ru from the precursor alone, if its residues can form solids, and its carbon graphite, with no barrier": [0, 0, 0.0057, 0, 0, 0.0056, 0], "C left in broken ligands by its first dose": [12, 11, 8.6, 8.8, 9.0, 8.0, 6.3], "at_400_°C_where_the_cycles_give_no_growth": {"left_on_each_nm2": {"Si*": 12, "O*": 12}, "most_limiting_step": "None was found within a few cycles, but making 2 OH* → H2O* + O* ten times faster both ways helps later. Over the last 20 of 200 more cycles the mean growth is 0.0023 with that haste, and 7.2e-06 without. No other step was followed so long."}}, "RPBE": {"outcomes": {"50 to 650 °C": "no growth of RuSi"}, "°C": [100, 150, 200, 250, 300, 350, 400], "Ru in a cycle": [0, 0, 0, 0, 0, 0, 0], "Si in a cycle": [0, 0, 0, 0, 0, 0, 0], "Ru from the precursor alone, with no sink for its carbon": [0, 0, 0, 0, 0, 0, 0], "Ru from the precursor alone, if its residues can form solids, and its carbon graphite, with no barrier": [0, 0, 0, 0, 0, 0, 0], "C left in broken ligands by its first dose": [0, 0, 0, 0, 0, 0, 0], "at_400_°C_where_the_cycles_give_no_growth": {"left_on_each_nm2": {"Si*": 6.1}}}, "rev-vdW-DF2, if every adsorbate crowds every other": {"50 °C": "no growth of RuSi", "75 to 275 °C": "no growth of RuSi, with solid SiO2 favoured", "300 to 650 °C": "no growth of RuSi"}, "rev-vdW-DF2, if a metal atom can join or leave the film with one halogen, as at a kink": {"50 to 450 °C": "no growth of RuSi, with solid SiO2 favoured", "475 °C": "self-limited growth, off the film's composition, with solid SiO2 favoured", "500 to 650 °C": "self-limited growth, off the film's composition"}}, "one_simulated_cycle": {"about": "Cycle 56 of rev-vdW-DF2's simulation at 475 °C, on each nm². Only the largest amounts are given.", "doses": [{"dose": "Ru(acac)3", "gases_given_off_less_taken_up": {"H2(g)": 1.7, "CO(g)": 0.92, "Ru(acac)3(g)": -0.16, "C2H2(g)": 0.013}, "left_after_its_purge": {"Si*": 13, "O*": 1.2, "C*": 0.72, "C2*": 0.37}, "change_in_solids": {"Ru2Si3(s)": 0.08}}, {"dose": "SiH2Cl2", "gases_given_off_less_taken_up": {"SiH2Cl2(g)": -130000, "SiCl2(g)": 130000, "H2(g)": 130000, "C2H2(g)": 0.69, "HCl(g)": 0.47, "CO(g)": 0.033, "SiHCl3(g)": 0.017}, "left_after_its_purge": {"Si*": 13, "O*": 1.1}, "change_in_solids": {}}]}, "simulated_window_up_to_400_°C": {"rev-vdW-DF2": "none", "r²SCAN+rVV10": "none", "optB88-vdW": "none", "RPBE": "none", "agreement": "No functional has one.", "rev-vdW-DF2, if every adsorbate crowds every other": "none", "rev-vdW-DF2, if a metal atom can join or leave the film with one halogen, as at a kink": "none"}}